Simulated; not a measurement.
{"material": "amorphous Si₆₃N₃₇ at 2.671 g/cm³", "family": "covalent amorphous films", "design": {"base": "Si", "second": "N", "second_percent": 37, "third": null, "third_percent": 0, "fourth": null, "fourth_percent": 0, "packing": 99}, "nominal_atomic_percent": {"N": 37.0, "Si": 63.0}, "method": "One cell of this glass, which learned potentials quenched from the melt and DFT then relaxed. One cell's values scatter about the glass's. Springs hindered gas molecules from forming while it was hot, and where there is Si they also hinder any O from bonding to C or H. The density is an input. So fast a quench leaves far more dangling bonds than a real film has, and the composition may really crystallise or unmix. VASP then calculated the cells in r²SCAN+rVV10 at one k-point, without spin. A cell counts as relaxed if no force is over 0.15 eV/Å. A learned potential proposes how the ions follow a strain or a field, and directions in which it slides are pinned. That can leave one cell's modulus a fifth too high. The moduli are Voigt's averages, an upper bound. Neighbours are counted within 0.4 Å of the sum of their covalent radii but not across four-membered rings, and their means are over the atoms other than hydrogen. The mean bond length averages each kind of bond's median, and leaves out bonds to hydrogen. The formation energy is from the elements' crystals and molecules, whose runs had their own cutoff and k-meshes, with no correction. The electrons' responses are plain r²SCAN's. The spectrum is of independent electrons on a finer mesh, with the empty bands raised by HSE06's shift. The index is at 633 nm, from ε∞ in a finite field, with that spectrum's dispersion. A defect's absorption can pull a cell's index below √ε∞.", "check_against_measurements": {"summary": "Against measurements on deposited films, at their measured densities, this method's mean error, and its root-mean-square error in a change, were: Young's modulus 15% high and 31% (9 cases, and 4 with no value); index 31% high and 76% (10 cases, and 7 with no value); dielectric constant κ 4% low and 23% (13 cases, and 1 with no value). Over amorphous materials of all sorts, they were 1% high and 2% for 50 bond lengths, and 1% high and 13% for 53 coordination numbers. The index did no better than predicting no change. No formation energy or thermal conductivity was compared.", "properties": {"Young's modulus": {"bar": "missed, with an error in a change of 31%, against a bar of 22% and 143% for predicting no change", "least_change_taken_as_resolved": "37%"}, "dielectric constant κ": {"bar": "missed, with an error in a change of 23%, against a bar of 15% and 40% for predicting no change", "least_change_taken_as_resolved": "27%"}, "mean bond length": {"bar": "missed, with an error in a change of 2.7% among films, against a bar of 2% and 22% for predicting no change", "least_change_taken_as_resolved": "4%"}, "mean coordination number": {"bar": "missed, with an error in a change of 13% (15% among films), against a bar of 10% and 69% for predicting no change", "least_change_taken_as_resolved": "17%"}}, "failed": {"refractive index": "an error in a change of 76%, against a bar of 3.5% and 18% for predicting no change"}}, "atoms_in_the_cell": {"N": 38, "Si": 64}, "density_g_per_cm3": 2.671, "youngs_modulus_gpa": 160.03, "mean_coordination": 3.588, "mean_bond_length_angstrom": 1.97, "formation_energy_ev_per_atom": -0.533, "pressure_gpa": -0.464, "bulk_modulus_gpa": 102.286, "shear_modulus_gpa": 64.568, "failures": [], "structure_from_the_learned_potential": {"cubic_cell_side_angstrom": 11.314, "positions_angstrom": {"N": [[10.275, 1.587, 6.826], [0.942, 11.156, 3.419], [9.836, 8.819, 1.595], [0.58, 11.178, 8.806], [5.052, 2.779, 8.345], [9.52, 1.966, 0.734], [4.875, 4.665, 10.359], [2.663, 1.62, 9.803], [0.822, 2.325, 4.785], [0.157, 5.88, 9.676], [0.606, 2.529, 2.096], [3.0, 6.739, 3.265], [0.527, 8.426, 8.189], [9.312, 7.261, 8.176], [9.828, 10.787, 10.735], [2.465, 4.332, 9.016], [4.724, 4.974, 1.853], [4.718, 5.462, 7.585], [4.768, 5.094, 4.745], [9.782, 7.254, 3.776], [0.286, 3.228, 10.582], [9.622, 10.07, 7.465], [10.453, 8.088, 10.686], [0.662, 7.055, 1.99], [1.612, 2.034, 7.38], [8.137, 0.379, 5.634], [9.782, 1.28, 3.421], [9.934, 9.941, 4.264], [0.832, 0.725, 0.211], [0.62, 10.821, 6.112], [2.552, 4.068, 3.29], [2.487, 4.34, 6.099], [0.967, 8.322, 4.456], [11.28, 4.283, 7.15], [3.179, 7.105, 6.012], [0.335, 5.329, 4.501], [2.708, 3.566, 0.449], [2.687, 6.18, 0.184]], "Si": [[8.814, 2.266, 2.345], [7.141, 7.67, 5.809], [8.539, 8.688, 7.495], [0.037, 10.036, 7.623], [3.783, 5.495, 6.118], [3.808, 8.196, 7.273], [6.412, 0.336, 5.852], [2.309, 2.948, 2.02], [10.593, 7.379, 0.986], [3.467, 10.562, 7.054], [1.859, 6.094, 9.922], [6.351, 0.612, 0.248], [5.549, 10.908, 7.979], [3.809, 1.23, 1.986], [9.039, 0.4, 7.095], [9.815, 3.254, 7.048], [5.705, 9.837, 1.136], [10.431, 5.035, 5.728], [11.228, 2.113, 0.567], [2.166, 8.155, 8.884], [5.692, 1.428, 9.374], [8.554, 3.897, 9.011], [8.724, 0.827, 10.95], [8.299, 4.577, 2.886], [7.186, 9.918, 3.001], [0.252, 10.821, 10.491], [7.998, 6.17, 8.713], [3.836, 5.236, 3.308], [3.316, 9.217, 1.377], [2.608, 10.873, 2.931], [9.345, 5.473, 0.923], [7.609, 6.409, 10.997], [2.053, 0.75, 8.43], [9.228, 8.786, 3.177], [7.95, 1.607, 8.803], [4.354, 4.287, 8.789], [2.687, 7.912, 4.572], [3.706, 9.978, 4.772], [2.35, 7.148, 1.66], [2.613, 0.596, 11.243], [3.823, 4.879, 0.385], [6.59, 4.387, 10.796], [7.073, 8.664, 11.013], [8.689, 6.217, 4.652], [0.163, 6.927, 3.692], [5.895, 3.73, 4.911], [0.544, 1.333, 6.208], [6.197, 2.635, 7.0], [6.281, 4.107, 1.775], [0.316, 9.986, 4.565], [2.308, 9.654, 10.683], [5.893, 6.875, 7.672], [1.523, 3.989, 4.646], [5.958, 9.5, 4.874], [9.322, 9.269, 0.008], [1.987, 3.128, 10.283], [1.592, 3.773, 7.438], [10.483, 4.556, 10.349], [0.203, 1.454, 3.391], [5.214, 1.621, 4.147], [8.852, 11.294, 4.104], [10.744, 7.411, 9.136], [6.48, 1.834, 2.201], [6.606, 9.003, 8.785]]}}, "structure_relaxed_by_dft": {"cubic_cell_side_angstrom": 11.314, "positions_angstrom": {"N": [[10.268, 1.586, 6.877], [1.008, 11.15, 3.395], [9.844, 8.863, 1.566], [0.596, 11.164, 8.783], [4.985, 2.768, 8.36], [9.528, 1.975, 0.75], [4.903, 4.682, 10.349], [2.647, 1.609, 9.799], [0.829, 2.32, 4.78], [0.135, 5.879, 9.66], [0.652, 2.515, 2.081], [3.024, 6.723, 3.265], [0.518, 8.424, 8.169], [9.298, 7.266, 8.151], [9.795, 10.8, 10.69], [2.462, 4.356, 9.018], [4.755, 4.949, 1.854], [4.718, 5.466, 7.584], [4.78, 5.081, 4.761], [9.801, 7.274, 3.742], [0.301, 3.252, 10.6], [9.639, 10.074, 7.461], [10.452, 8.108, 10.661], [0.683, 7.062, 1.98], [1.603, 2.043, 7.384], [8.161, 0.361, 5.66], [9.83, 1.274, 3.435], [9.975, 9.945, 4.247], [0.75, 0.711, 0.174], [0.621, 10.837, 6.091], [2.589, 4.035, 3.289], [2.481, 4.338, 6.092], [0.987, 8.313, 4.448], [11.282, 4.275, 7.12], [3.176, 7.092, 6.015], [0.324, 5.3, 4.488], [2.742, 3.584, 0.422], [2.702, 6.185, 0.165]], "Si": [[8.869, 2.29, 2.38], [7.15, 7.649, 5.786], [8.555, 8.697, 7.44], [0.05, 10.034, 7.596], [3.777, 5.488, 6.122], [3.784, 8.162, 7.3], [6.421, 0.321, 5.857], [2.346, 2.955, 1.983], [10.619, 7.421, 0.98], [3.474, 10.537, 7.066], [1.839, 6.092, 9.911], [5.711, 0.743, 0.491], [5.556, 10.927, 7.991], [3.713, 1.16, 1.787], [9.027, 0.4, 7.148], [9.808, 3.253, 7.06], [5.694, 9.799, 1.162], [10.394, 4.961, 5.692], [11.229, 2.126, 0.564], [2.141, 8.154, 8.88], [5.563, 1.421, 9.445], [8.588, 3.891, 9.033], [8.697, 0.834, 10.996], [8.365, 4.595, 2.82], [7.187, 9.906, 3.026], [0.214, 10.798, 10.456], [7.989, 6.164, 8.69], [3.865, 5.216, 3.314], [3.342, 9.172, 1.364], [2.679, 10.823, 2.931], [9.38, 5.526, 0.9], [7.659, 6.469, 10.964], [2.07, 0.744, 8.407], [9.245, 8.806, 3.158], [7.823, 1.581, 8.849], [4.352, 4.304, 8.786], [2.704, 7.902, 4.573], [3.738, 9.962, 4.786], [2.37, 7.142, 1.656], [2.486, 0.564, 11.215], [3.849, 4.893, 0.38], [6.617, 4.457, 10.809], [7.076, 8.708, 10.976], [8.706, 6.219, 4.601], [0.176, 6.918, 3.688], [5.924, 3.748, 5.018], [0.529, 1.343, 6.213], [6.198, 2.643, 7.076], [6.317, 4.063, 1.782], [0.354, 9.984, 4.548], [2.261, 9.618, 10.696], [5.892, 6.912, 7.67], [1.532, 3.974, 4.637], [5.987, 9.485, 4.916], [9.311, 9.279, 11.29], [1.995, 3.136, 10.272], [1.586, 3.78, 7.432], [10.466, 4.553, 10.355], [0.254, 1.44, 3.38], [5.241, 1.651, 4.252], [8.895, 11.297, 4.136], [10.726, 7.411, 9.115], [6.586, 1.815, 2.33], [6.643, 9.043, 8.749]]}}, "run_times": ["melt and quenches on learned NEPs in LAMMPS, and an anneal on PET-MAD-S 1.6, 6 runs (98 to 102 atoms): 4,674 to 4,958 s each on 4 vCPUs (AMD EPYC).", "r²SCAN+rVV10 relaxation in VASP, 6 runs (98 to 102 atoms): 471 to 1,200 s each on 16 vCPUs (AMD EPYC).", "r²SCAN response to a field in VASP, with no result: 6,790 s on 16 vCPUs (AMD EPYC).", "r²SCAN+rVV10 elastic constants in VASP, 6 runs (98 to 102 atoms): 605 to 1,101 s each on 16 vCPUs (AMD EPYC, Intel Xeon).", "HSE06 levels in VASP, 4 runs (98 to 102 atoms): 133 to 180 s each on 16 vCPUs (AMD EPYC).", "r²SCAN optical spectrum in VASP, 4 runs (98 to 102 atoms): 395 to 586 s each on 16 vCPUs (AMD EPYC).", "r²SCAN response to a field in VASP, 3 runs (98 to 102 atoms): 843 to 2,887 s each on 16 vCPUs (AMD EPYC).", "r²SCAN+rVV10 force constants in VASP, 3 runs (98 to 102 atoms): 454 to 840 s each on 16 vCPUs (AMD EPYC, Intel Xeon)."]}